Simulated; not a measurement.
{"material": "amorphous As₃₂Ge₃₀Te₃₈", "nominal_atomic_percent": {"As": 32.0, "Ge": 30.0, "Te": 38.0}, "how_its_cells_were_made": "A learned potential (a NEP) cooled 6 melts of about 100 atoms (starting temperature 1200 K) at 0.7 K/ps, under 0.3 GPa, and another, PET-MAD, annealed them. VASP, in r²SCAN+rVV10 without spin, then relaxed each glass's atoms and volume at 0 K. The melts were cooled under a load, which was chosen to bring six trial glasses near their measured densities. So fast a quench leaves more disorder than a real glass has, and the composition may really crystallise or unmix.", "cell": "Number 3 of 6. One cell's values scatter about the glass's.", "atoms_in_the_cell": {"As": 32, "Ge": 30, "Te": 38}, "structure": {"method": "A learned potential's quench, last relaxed in r²SCAN+rVV10 by our DFT code.", "cubic_cell_side_angstrom": 14.326, "positions_angstrom": {"As": [[9.02, 1.31, 8.39], [4.84, 10.08, 8.13], [6.69, 14.19, 2.43], [10.25, 13.75, 1.3], [5.03, 8.86, 10.36], [14.19, 12.54, 7.37], [10.66, 13.45, 11.43], [9.55, 2.65, 2.58], [8.82, 9.94, 12.26], [9.97, 0.33, 5.12], [10.23, 10.27, 14.27], [1.44, 6.33, 1.06], [2.68, 10.96, 9.01], [2.98, 4.12, 4.19], [9.92, 2.46, 6.4], [3.87, 6.93, 9.2], [12.45, 8.85, 2.92], [10.26, 2.5, 10.21], [10.77, 9.37, 10.85], [10.6, 13.09, 6.99], [2.33, 12.9, 7.52], [5.49, 2.11, 2.67], [4.17, 1.45, 13.61], [11.41, 11.08, 3.33], [13.65, 5.73, 4.94], [12.18, 9.18, 6.99], [6.89, 13.71, 12.86], [1.42, 9.04, 8.12], [11.59, 1.5, 1.62], [3.51, 8.23, 7.09], [3.56, 1.73, 4.18], [11.3, 11.68, 9.83]], "Ge": [[11.17, 12.5, 13.67], [0.07, 10.21, 6.42], [2.68, 2.83, 0.67], [3.4, 2.48, 9.53], [1.91, 5.59, 13.07], [8.39, 8.02, 3.53], [0.28, 9.37, 4.01], [12.12, 0.65, 3.92], [3.43, 4.94, 1.87], [2.37, 8.49, 0.48], [8.3, 12.42, 3.86], [13.03, 6.33, 13.97], [12.28, 2.8, 7.12], [7.11, 7.56, 10.14], [7.27, 3.12, 8.87], [8.27, 12.17, 7.33], [4.49, 3.0, 11.73], [8.52, 12.34, 11.63], [5.06, 4.81, 5.51], [8.09, 0.3, 0.44], [5.1, 10.26, 2.73], [10.35, 6.37, 11.32], [2.39, 0.0, 12.64], [14.14, 4.25, 10.02], [5.77, 6.03, 1.58], [5.83, 11.59, 13.76], [10.93, 10.9, 5.75], [10.37, 5.0, 2.81], [12.05, 7.64, 5.05], [5.21, 10.74, 5.48]], "Te": [[3.49, 11.97, 12.32], [9.21, 6.73, 1.28], [9.92, 6.03, 5.22], [6.95, 2.36, 11.34], [6.95, 12.43, 9.55], [13.45, 12.72, 3.71], [1.81, 4.08, 8.26], [12.79, 5.33, 7.93], [12.68, 1.71, 9.5], [5.17, 1.89, 7.72], [11.29, 4.52, 12.99], [1.48, 7.1, 4.53], [13.91, 11.8, 9.95], [6.17, 5.96, 8.26], [9.75, 4.82, 9.05], [7.0, 3.19, 4.53], [12.41, 9.05, 13.48], [1.81, 1.01, 2.35], [7.68, 10.46, 2.0], [0.28, 6.86, 11.46], [14.28, 0.28, 13.75], [9.09, 8.63, 8.88], [7.83, 6.35, 12.3], [5.02, 8.47, 0.5], [4.45, 5.55, 12.44], [8.45, 9.99, 5.78], [12.93, 5.0, 2.37], [0.72, 3.32, 13.3], [1.8, 0.54, 10.15], [8.26, 2.9, 0.29], [6.39, 13.23, 5.79], [5.76, 7.16, 4.08], [2.79, 11.79, 5.16], [13.65, 11.9, 14.06], [4.64, 12.79, 1.53], [1.77, 10.47, 2.12], [1.74, 9.26, 12.34], [13.94, 1.98, 5.3]]}}, "density": {"method": "The volume that VASP's r²SCAN+rVV10 gave after the learned potential's quench.", "known_error": "It was about 4% under the measured density in 32 chalcogenide glasses and films.", "g_per_cm3": 5.32}, "thermal_conductivity": {"method": "Calculated by the harmonic theory of Allen and Feldman, in r²SCAN+rVV10 without spin, by our plane-wave PAW DFT code. That relaxed the cell's atoms again at its volume, to 0.003 eV/Å, and found its force constants by perturbation theory, at 300 eV and Γ. They were interpolated to 4×4×4 wavevectors. The long-ranged forces of the Born charges are left out in this cell, where the filled and empty levels at that k-point, which may be a defect's, lie within 0.5 eV, and the levels there are smeared by 0.05 eV. A mode's diffusivity sums its couplings to the others by the heat flux, and we gave that sum's delta function a Gaussian's standard deviation of 0.37 meV, which is four spacings of the lower half of the modes. The modes have Bose–Einstein statistics, and the structure is frozen at every temperature. Anharmonicity, the long free paths of sound waves, any electrons' heat and a film's interfaces are left out.", "known_error": "It usually reads low, and it failed its check on changes. For about 35 chalcogenide glasses and films at room temperature, it gave a median of about 0.75 of the measured value, and 0.6 to 1.15 for eight in ten. Most bulk selenides read about 0.7, as did Ge₂Sb₂Te₅, the best-measured film, while one laboratory's films and two Te-rich glasses mostly read high. It followed the changes among bulk Ge–Ga–Se glasses, but among like tellurides it did worse than assuming none. Other temperatures are unchecked, and many such glasses soften or crystallise below 600 K.", "at_300_k_w_per_m_k": 0.157, "along_x_y_and_z_at_300_k_w_per_m_k": [0.164, 0.156, 0.151], "by_temperature_w_per_m_k": {"100 K": 0.145, "150 K": 0.152, "200 K": 0.155, "250 K": 0.156, "300 K": 0.157, "400 K": 0.158, "500 K": 0.158, "600 K": 0.158}}, "run_times": ["r²SCAN+rVV10 relaxation, perturbation theory and Allen–Feldman sums in our DFT code (100 atoms): 964 s on 16 vCPUs (AMD EPYC)."]}